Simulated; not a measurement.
{"formula": "CsLi2I2Cl", "space_group": "Cmcm", "property": "refractive index and optical absorption", "method": {"name": "r²SCAN+rVV10 by independent particles, moved to HSE06's gap, without excitons, local fields, phonons or spin–orbit coupling", "program": "dft", "known_error": "In our tests on 54 crystals with direct gaps over 1.2 eV, it missed the refractive index measured below the gap by 3% on average, while Abbe numbers were about a quarter too high, and absorption near the edge was often only half the measured."}, "notes": ["If p, d or f levels of I form a band edge, spin–orbit coupling mixes them, which can shrink the spread between polarisations.", "The onsets rest on HSE06's gap, which is too narrow in such halides, and leave out excitons, which lower a real edge and so take back part of that error. In our tests on five, that gap lay from 1.5 eV under the measured edge of absorption to 0.3 above it.", "The remaining notes are on the crystal's structure and ground state.", "The gap of a halide in r²SCAN+rVV10 is typically 25 to 35% too narrow, by our tests.", "With spin–orbit coupling a gap in r²SCAN+rVV10 is usually too narrow, so it needn't be nearer the real one than the gap without."], "caution": "Some of these results are doubtful; see the notes after them.", "values": {"refractive_index_at_long_wavelengths": 1.76, "electronic_permittivity": 3.08, "refractive_index_at_589_nm": 1.79, "refractive_index_at_589_nm_by_polarisation": {"along a": 1.8, "along b": 1.78, "along c": 1.8}, "birefringence_at_long_wavelengths": 0.019, "birefringence_at_589_nm": 0.02, "abbe_number": 31, "onset_of_direct_absorption_at_1_per_μm_eV": 5.38, "onset_above_band_gap_eV": 0.25, "onset_of_direct_absorption_at_10_per_μm_eV": 5.93, "direct_absorption_at_589_nm_per_μm": 0, "efficiency_of_an_ideal_solar_cell_0.5_μm_thick_by_direct_absorption_percent": 0.0}, "structure": {"cell": {"a": 10.542, "b": 12.217, "c": 6.287}, "sites": [["Cs", "4c", 0, 0.1651, 0.25], ["Li", "8e", 0.3577, 0, 0], ["I", "8g", 0.2117, 0.8718, 0.25], ["Cl", "4c", 0, 0.5819, 0.25]], "relaxed_in": "r²SCAN+rVV10", "starting_structure": "a calculated one from the Alexandria database"}, "ground_state": {"method": "r²SCAN+rVV10", "program": "dft", "energy_above_hull_meV_per_atom": 28, "magnetic_order": "none"}, "notes_on_the_results": {"notes": ["Every transition is moved up by 0.48 eV, which makes the least direct gap 5.26 eV, as in HSE06. The band gap in HSE06 is 5.13 eV, and without phonons nothing is absorbed between the two.", "The transition across r²SCAN+rVV10's least direct gap, at Γ, is allowed: its Kane energy 2|p|²/m is 1.83 eV, as a mean over polarisations (0.00 along a, 5.5 along b and 0.00 along c). Another strong transition lies only 0.11 eV higher, and isn't counted.", "Some polarisation reaches 1 per μm at 5.29 eV, and at 5.47 eV all of them do, a spread of 0.18 eV. By axis, it is first reached at 5.47 eV along a, 5.29 eV along b and 5.40 eV along c.", "Up to 12 eV, the mean ε₂, smoothed by 0.1 eV, has a peak of 5.5 at 7.0 eV.", "Spin–orbit coupling, which is left out, narrows the least direct gap by 0.29 eV, and may move the onsets by as much."]}, "run_times": {"this_property": ["HSE06 single point with band energies (12 atoms, 3×3×3 k-mesh, bands at 6 k-points): 22 s on 16 vCPUs (Intel Xeon).", "r²SCAN+rVV10 single point with independent-particle optics (12 atoms, 48 k-points, 12-point k-mesh for the optics, 126 bands, k·p interpolation between the k-points): 1.8 min on 4 vCPUs (Intel Xeon).", "r²SCAN+rVV10 single point with independent-particle optics (12 atoms, 48 k-points, 1 k-point for the optics, 38 empty bands): 45 s on 4 vCPUs (Intel Xeon).", "Together these used 16 vCPU-minutes."]}}